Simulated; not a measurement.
{"material": "HfAs", "space_group": "P6_3/mmc (194)", "method": "Plane-wave PAW DFT in our DFT code, on a perfect, fully ordered crystal, which may really be disordered, or stable only at another pressure or temperature. The main method, r²SCAN, relaxed it at 0 K within its space group, and searched its primitive cell for a lower electronic or magnetic state. Its Fermi surface is in r²SCAN, PBEsol, LAK (the meta-GGA of Lebeda, Aschebrock and Kümmel), HSE06 and r²SCAN with spin–orbit coupling, all from that structure and any moments, with no further search. Spin–orbit coupling is left out unless it's named. The interpolated bands were cut into sheets at a row of energies, for a thermal mean at 295 K, and Chambers's formula was summed over the electrons' semiclassical orbits on them, without magnetic breakdown. Except in any section on phonons, the scattering isn't calculated. Every state is assumed to have either the same mean free path λ or the same relaxation time, whose size then cancels from the weak-field Hall coefficient. In PBEsol and r²SCAN with spin–orbit coupling the sheets are the program's coarser ones, since the run with the usual ones failed. The Hall tensors for assumed scattering in PBEsol and r²SCAN with spin–orbit coupling, at 295 K, and any bands' parts of them, come instead from further runs, in which our own code summed the weak-field limit of Chambers's formula over the sheets' triangles, with no orbits. Those sheets were cut at the usual accuracy, though in PBEsol without the program's optional refinement.", "definitions": "The Hall tensor R is that of E = (R B) × J, and is negative for electrons. Its mean is a third of its trace. The Hall density is 1/|eR|, from that mean, and counts the carriers only for a single round pocket. ρλ is the resistivity times an equal path, and its mean is that of the mean conductivity. The Hall mobility is the size of the mean R over the mean resistivity, so in an anisotropic metal it mixes directions. It's left out where the anisotropy is extreme, or puts it above the mobility for every choice of axes. The ballistic conductance is per area of the named plane. x lies along a, y in the plane of a and b, and z at right angles to both.", "tests": "Our tests, as shares of a Hall tensor's largest component (or of 0.5e-10 m³/C, if that is more), for assumed scattering: in the main method, finer meshes and sheets moved about 4,000 metals' tensors at 0 K by a median 0.3%, about one in 100 by over 10%, and the worst by 56%. Our own sum over the triangles stands in for the orbits where the usual sheets failed, where ρλ differs over tenfold between directions, or where the tensors at 0 and 295 K lie very far apart. In PBEsol, VASP with BoltzTraP2 repeated 131 cells of up to 8 atoms within a median 2.5% for equal paths and 5% for equal times, though a tenth were over about 20% off, and the worst 73%. The finer settings moved the mean transverse magnetoresistance at 100 T nm by a median 0.3% of itself and up to 20%, where it's over 0.001%. HSE06's k-mesh is twice as coarse as the others', and neither it nor the phonons' meshes were tested.", "lab_check": "Our Hall coefficients missed their lab check, which was fixed beforehand for equal paths. In 15 nonmagnetic compounds at room temperature, two of them silicides and none an aluminide, the main method's differed from the measured ones by a median 59%, with one sign wrong, and 5 of 14 elements' signs were wrong too. For equal times the compounds' differed by 57%, with no sign wrong. With the phonons' own scattering they differed by 39%, with no sign wrong, in the 14 that gave a value. Most of the measurements are of films or were read off figures, and three doubtful ones were left out. Other studies of three of our worst misses, which we looked for only afterwards, differ from those used by up to tenfold and lie nearer to ours, so these figures may overstate our errors up to twofold.", "series": ["The As–Hf system: Hall coefficients", "Crystals in P6_3/mmc with 2+2 As and 4 X in the primitive cell: Hall coefficients"], "with_the_phonons'_scattering": "Its phonons weren't calculated, so its stability is unchecked too.", "Hall_coefficient_at_295_K_for_assumed_scattering_1e-10_m3_C": {"r²SCAN": {"equal_mean_free_paths": {"field along a": -12.8, "field along c": -6.87, "mean": -10.8}, "equal_relaxation_times": {"field along a": -19.6, "field along c": -7.59, "mean": -15.6}}, "PBEsol": {"equal_mean_free_paths": {"field along a": -12.6, "field along c": -9.75, "mean": -11.6}, "equal_relaxation_times": {"field along a": -20.9, "field along c": -10.5, "mean": -17.4}}, "LAK": {"equal_mean_free_paths": {"field along a": -13.5, "field along c": -7.43, "mean": -11.5}, "equal_relaxation_times": {"field along a": -19.4, "field along c": -7.57, "mean": -15.5}}, "HSE06": {"equal_mean_free_paths": {"field along a": -15.3, "field along c": -9.13, "mean": -13.3}, "equal_relaxation_times": {"field along a": -21.8, "field along c": -9.61, "mean": -17.8}}, "r²SCAN with spin–orbit coupling": {"equal_mean_free_paths": {"field along a": -19.2, "field along c": -8.07, "mean": -15.5}, "equal_relaxation_times": {"field along a": -18.9, "field along c": -3.74, "mean": -13.9}}}, "its_mean_for_equal_paths": {"sign": "All 5 methods with a value have it negative, though they share that assumption.", "range_across_methods_1e-10_m3_C": 4.7, "as_percent_of_their_mean_size": 37.0}, "from_that_mean": {"r²SCAN": {"sign": "as of electrons", "Hall_density_1e22_per_cm3": 0.576, "Hall_density_per_atom": 0.114, "Hall_mobility_for_each_nm_of_path_cm2_V_s": 3.98}, "PBEsol": {"sign": "as of electrons", "Hall_density_1e22_per_cm3": 0.536, "Hall_density_per_atom": 0.106, "Hall_mobility_for_each_nm_of_path_cm2_V_s": 4.05}, "LAK": {"sign": "as of electrons", "Hall_density_1e22_per_cm3": 0.545, "Hall_density_per_atom": 0.108, "Hall_mobility_for_each_nm_of_path_cm2_V_s": 4.15}, "HSE06": {"sign": "as of electrons", "Hall_density_1e22_per_cm3": 0.471, "Hall_density_per_atom": 0.093, "Hall_mobility_for_each_nm_of_path_cm2_V_s": 4.64}, "r²SCAN with spin–orbit coupling": {"sign": "as of electrons", "Hall_density_1e22_per_cm3": 0.403, "Hall_density_per_atom": 0.0797, "Hall_mobility_for_each_nm_of_path_cm2_V_s": 4.57}}, "by_band_in_r²SCAN_for_equal_paths": {"about": "The bands near the Fermi level, upwards in energy, but for those with next to no part. Two that a screw axis sticks together on a face of the zone count as one.", "bands": [{"percent_of_the_conductivity": 40.3, "part_of_the_mean_Hall_coefficient_1e-10_m3_C": 10.2}, {"percent_of_the_conductivity": 58.0, "part_of_the_mean_Hall_coefficient_1e-10_m3_C": -19.6}, {"percent_of_the_conductivity": 1.7, "part_of_the_mean_Hall_coefficient_1e-10_m3_C": -1.44}]}, "magnetoresistance": {"about": "The rise of the resistivity in a field, in % and to no finer than 0.001, for equal paths. It depends only on the field times the path. A mean is over fields and currents along x, y and z. These values have no lab check.", "transverse_mean": {"r²SCAN": {"100 T nm": 4.6, "1000 T nm": 110.0}, "PBEsol": {"100 T nm": 4.7, "1000 T nm": 120.0}, "LAK": {"100 T nm": 4.7, "1000 T nm": 120.0}, "HSE06": {"100 T nm": 4.9, "1000 T nm": 130.0}, "r²SCAN with spin–orbit coupling": {"100 T nm": 3.6, "1000 T nm": 110.0}}, "longitudinal_mean": {"r²SCAN": {"100 T nm": 2.6, "1000 T nm": 38.0}, "PBEsol": {"100 T nm": 2.8, "1000 T nm": 40.0}, "LAK": {"100 T nm": 2.6, "1000 T nm": 38.0}, "HSE06": {"100 T nm": 2.8, "1000 T nm": 41.0}, "r²SCAN with spin–orbit coupling": {"100 T nm": 1.7, "1000 T nm": 28.0}}, "in_r²SCAN_at_100_T_nm": {"field along x": {"current along x": 2.7, "current along y": 5.1, "current along z": 4.6}, "field along y": {"current along x": 5.2, "current along y": 2.4, "current along z": 4.5}, "field along z": {"current along x": 4.0, "current along y": 4.0, "current along z": 2.7}}}, "Fermi_surface": {"r²SCAN": {"rho_lambda_1e-16_ohm_m2": {"along a": 23.5, "along c": 40.1, "mean": 27.2}, "mean_speed_1e5_m_s": 5.29, "ballistic_conductance_1e15_S_m2": {"(0001)": 0.216, "(10-10)": 0.299, "(11-20)": 0.305, "(10-11)": 0.294}}, "PBEsol": {"rho_lambda_1e-16_ohm_m2": {"along a": 25.1, "along c": 40.7, "mean": 28.8}, "mean_speed_1e5_m_s": 5.06, "ballistic_conductance_1e15_S_m2": {"(0001)": 0.209, "(10-10)": 0.281, "(11-20)": 0.286, "(10-11)": 0.277}}, "LAK": {"rho_lambda_1e-16_ohm_m2": {"along a": 23.7, "along c": 41.3, "mean": 27.6}, "mean_speed_1e5_m_s": 5.44, "ballistic_conductance_1e15_S_m2": {"(0001)": 0.21, "(10-10)": 0.296, "(11-20)": 0.302, "(10-11)": 0.291}}, "HSE06": {"rho_lambda_1e-16_ohm_m2": {"along a": 24.9, "along c": 40.5, "mean": 28.5}, "mean_speed_1e5_m_s": 6.04, "ballistic_conductance_1e15_S_m2": {"(0001)": 0.21, "(10-10)": 0.284, "(11-20)": 0.288, "(10-11)": 0.28}}, "r²SCAN with spin–orbit coupling": {"rho_lambda_1e-16_ohm_m2": {"along a": 29.5, "along c": 48.0, "mean": 33.9}, "mean_speed_1e5_m_s": 4.89, "ballistic_conductance_1e15_S_m2": {"(0001)": 0.167, "(10-10)": 0.235, "(11-20)": 0.241, "(10-11)": 0.233}}}, "at_0_K": {"Hall_coefficient_1e-10_m3_C": {"r²SCAN": {"equal_mean_free_paths": {"field along a": -12.1, "field along c": -6.78, "mean": -10.4}, "equal_relaxation_times": {"field along a": -20.4, "field along c": -7.59, "mean": -16.1}}}, "largest_change_of_a_component_with_finer_meshes_and_sheets_in_r²SCAN": {"equal_mean_free_paths": {"1e-10_m3_C": 0.014, "percent_of_the_largest_component": 0.1}, "equal_relaxation_times": {"1e-10_m3_C": 0.017, "percent_of_the_largest_component": 0.1}}}, "copper_calculated_likewise": {"Hall_coefficient_at_295_K_1e-10_m3_C": {"with_the_phonons'_scattering": {"r²SCAN": -0.399, "PBEsol": -0.389, "RPBE": -0.477}, "equal_mean_free_paths": {"r²SCAN": -0.357, "PBEsol": -0.358, "LAK": -0.35, "HSE06": -0.375}, "equal_relaxation_times": {"r²SCAN": -0.452, "PBEsol": -0.453, "LAK": -0.444, "HSE06": -0.472}}, "transverse_magnetoresistance_at_100_T_nm_percent": {"r²SCAN": 0.027, "PBEsol": 0.027, "LAK": 0.027, "HSE06": 0.028}}, "structure_in_r²SCAN": {"conventional_cell": {"lengths_A": [3.793, 3.793, 12.6851], "angles_deg": [90.0, 90.0, 120.0]}, "primitive_vectors_A": [[3.793, 0.0, 0.0], [-1.8965, 3.2848, 0.0], [0.0, 0.0, 12.6851]], "fractional_sites": [["Hf", 0.3333, 0.6667, 0.6171], ["Hf", 0.6667, 0.3333, 0.1171], ["Hf", 0.6667, 0.3333, 0.3829], ["Hf", 0.3333, 0.6667, 0.8829], ["As", 0.0, 0.0, 0.0], ["As", 0.0, 0.0, 0.5], ["As", 0.3333, 0.6667, 0.25], ["As", 0.6667, 0.3333, 0.75]]}, "run_times": ["r²SCAN relaxation of the crystal, with a search for lower electronic states, in our DFT code (8 atoms): 84 s on 32 vCPUs (AMD EPYC 9755).", "r²SCAN Fermi sheets at 295 K, with their orbits in a magnetic field, in our DFT code (8 atoms): 430 s on 16 vCPUs (Intel Xeon).", "r²SCAN Fermi sheets at 0 K, with their orbits in a magnetic field, in our DFT code, 2 runs (8 atoms): 23 to 37 s each on 16 vCPUs (AMD EPYC).", "PBEsol Fermi sheets at 295 K, with their orbits in a magnetic field, in our DFT code, in which at least one calculation stopped for want of memory: 94 s on 16 vCPUs (Intel Xeon).", "PBEsol Fermi sheets at 295 K, with their orbits in a magnetic field, in our DFT code (8 atoms): 34 s on 16 vCPUs (Intel Xeon).", "LAK Fermi sheets at 295 K, with their orbits in a magnetic field, in our DFT code (8 atoms): 387 s on 16 vCPUs (Intel Xeon).", "HSE06 Fermi sheets at 295 K, with their orbits in a magnetic field, in our DFT code (8 atoms): 243 s on 16 vCPUs (AMD EPYC).", "r²SCAN with spin–orbit coupling Fermi sheets at 295 K, with their orbits in a magnetic field, in our DFT code, in which at least one calculation stopped for want of memory: 100 s on 16 vCPUs (Intel Xeon).", "r²SCAN with spin–orbit coupling Fermi sheets at 295 K, with their orbits in a magnetic field, in our DFT code (8 atoms): 48 s on 16 vCPUs (AMD EPYC).", "PBEsol Fermi sheets at 295 K, for the sum over their triangles, in our DFT code (8 atoms): 34 s on 16 vCPUs (AMD EPYC).", "r²SCAN with spin–orbit coupling Fermi sheets at 295 K, for the sum over their triangles, in our DFT code (8 atoms): 491 s on 16 vCPUs (Intel Xeon)."]}